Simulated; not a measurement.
{"formula": "Ti8Si2Sb", "space_group": "C2/m", "property": "Bader charges", "method": {"name": "r²SCAN, with Bader's analysis of the density", "program": "our DFT code", "known_error": "In our tests on over 100 crystals, our DFT code's and VASP's mean charges of an element differed by 0.01 e in the median, and by about 0.3 e at most, in perchlorates, where our DFT code's match a calculation with all the electrons."}, "notes": ["Sites are numbered by element in the order of the structure's list, and are given only where an element's atoms differ by 0.05 e or more.", "A Bader charge is not an oxidation state: in a salt it's usually smaller, and in an alloy it also counts how the atoms share the space.", "Our own script averages the atoms' charges, and gives any maximum of the density on a bond between two like atoms of a non-metal or metalloid to those atoms.", "Electrons between the atoms, as in an electride, count as an atom's unless the density has a maximum there.", "The values leave out spin–orbit coupling.", "The remaining notes are on the crystal's structure and ground state.", "r²SCAN can give a metal moments that are too large, or that the real one lacks, and can choose the wrong order."], "caution": "The crystal's structure or ground state is in some doubt; see the notes after the results.", "values": {"mean_charges_e": {"Ti": 0.76, "Si": -2.18, "Sb": -1.69}, "charges_of_unlike_sites_e": {"Ti1": 0.67, "Ti2": 0.74, "Ti3": 1.04, "Ti4": 0.57}, "mean_basin_volumes_Å3": {"Ti": 13.3, "Si": 23.6, "Sb": 29.9}}, "structure": {"cell": {"a": 14.717, "b": 4.039, "c": 6.981, "beta": 117.69}, "sites": [["Ti", "4i", 0.0895, 0, 0.4611], ["Ti", "4i", 0.1779, 0, 0.9097], ["Ti", "4i", 0.321, 0, 0.722], ["Ti", "4i", 0.4604, 0, 0.2487], ["Si", "4i", 0.3019, 0, 0.3286], ["Sb", "2a", 0, 0, 0]], "relaxed_in": "r²SCAN", "starting_structure": "a calculated one from the Alexandria database"}, "ground_state": {"method": "r²SCAN", "program": "our DFT code", "energy_above_hull_meV_per_atom": 81, "magnetic_order": "antiferromagnetic", "kind_of_order_is_decided_in_this_method": false}, "notes_on_the_results": {"notes": ["The remaining notes are on the crystal's structure and ground state.", "The magnetic order is undecided, since the lowest states are too close to rank with confidence."]}, "run_times": {"this_property": ["Our DFT code, r²SCAN single point with Bader charges (22 atoms, 240 k-points, spin-polarised): 2.5 min on 16 vCPUs (Intel Xeon)."]}}